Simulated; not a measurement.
{"formula": "BaFe2O(BO3)2", "space_group": "R32", "property": "piezoelectric response", "method": {"name": "r²SCAN+U (U = 2.5 eV on Fe), from the Berry phases and stresses of strained cells, the Born charges and the vibrations at Γ, at 0 K, with those charges from Berry phases, and with the electronic permittivity in HSE06, in its magnetic order and averaged over that order's domains", "program": "dft", "known_error": "In our tests of r²SCAN on three crystals like wurtzite, d₃₃ was 2 to 20% from the measured one, and a soft crystal's coefficients, or those whose electrons' and atoms' parts largely cancel, can be much further off; none of those tests was on a magnet."}, "notes": ["Perturbation theory here doesn't take r²SCAN with spin, so the electronic permittivity, on which k² and g rest in part, is HSE06's. In our tests HSE06's electronic permittivity was 5% below the measured one in MnO, and 7 to 25% below PBEsol+U's in four oxides.", "The coefficients are the independent ones of one structural domain, in Voigt's notation, with x along a and y in the plane of a and b. e is for a held strain, and d for a free crystal. Both change sign in the inverted crystal.", "The remaining notes are on the crystal's structure and ground state.", "In our tests on oxides, the gap in r²SCAN with a U missed measured ones by 0.5 eV on average, and was about as often too wide as too narrow.", "r²SCAN+U can choose the wrong magnetic order, or give one to a crystal that really has none."], "caution": "Some of these results are doubtful; see the notes after them.", "structure": {"cell": {"a": 5.148, "c": 25.485}, "sites": [["Ba", "3a", 0, 0, 0], ["Fe", "6c", 0, 0, 0.4303], ["B", "6c", 0, 0, 0.2658], ["O", "3b", 0, 0, 0.5], ["O", "18f", 0.0405, 0.4388, 0.9348]], "relaxed_in": "r²SCAN+U (U = 2.5 eV on Fe)", "starting_structure": "a calculated one from the Alexandria database"}, "values": {"largest_longitudinal_e_C_per_m2": 0.29, "largest_longitudinal_d_pC_per_N": 4.6, "largest_shear_d_pC_per_N": 20.6, "size_of_hydrostatic_d_pC_per_N": 0.0, "largest_longitudinal_g_mV_m_per_N": 70.0, "largest_thickness_coupling_k2_percent": null, "largest_shear_thickness_coupling_k2_percent": 4.1, "largest_clamped_film_e31f_C_per_m2": 0.46, "largest_harvesting_figure_GPa": 3.5, "e_C_per_m2": {"e11": 0.29, "e14": -0.11}, "d_pC_per_N": {"d11": 4.6, "d14": -19.6}, "elastic_constants_GPa": {"C11": 139, "C12": 63.6, "C13": 65.0, "C33": 105, "C44": 7.1, "C14": 3.0}}, "ground_state": {"method": "r²SCAN+U", "program": "dft", "energy_above_hull_meV_per_atom": 61, "magnetic_order": "antiferromagnetic"}, "notes_on_the_results": {"notes": ["The longitudinal e is largest in size along a, at +0.29 C/m². Of that, −0.32 comes from the electrons with the atoms held, and +0.61 from the atoms' shifts.", "The coupling k² of a plate's longitudinal thickness vibration is too unsure to count as a result, since a strain or a vibration is so soft that a small error in its stiffness would change it by more than a quarter. A shear thickness vibration's k² is up to 4.1%, with the normal along (x, y, z) = (0.00, −0.93, 0.36). Its motion is along (x, y, z) = (1.00, 0.00, 0.00), with an e of 0.29 C/m² in size and a stiffness at zero field of 31.7 GPa. The static permittivity along that normal is 6.9.", "In a film that its substrate holds in the plane, the transverse coefficient e₃₁,f, which is the charge on its faces for a stretch in the plane, is up to 0.46 C/m² in size, with the film's normal along a. With that normal, e₃₁,f is −0.46 C/m² for a stretch along (x, y, z) = (0.00, 0.94, 0.34), against −0.09 for one across that. Of the −0.46, +0.44 comes from the electrons with the atoms held, and −0.90 from the atoms' shifts. The harvesting figure e₃₁,f²/ε is up to 3.5 GPa, with the normal along a, where the film's relative permittivity is 6.9.", "In size, the largest longitudinal d is 4.6 pC/N, along a. The largest voltage coefficient g of a plate with electrodes on its faces, which is d over the free crystal's permittivity, both along its normal, is 70.0 mV m/N, along a. The largest shear coefficient of any cut is 20.6 pC/N in size, with the field along (x, y, z) = (0.00, 0.98, 0.22), and the shear in the plane normal to the field. The crystal isn't polar, so an equal pressure on all sides gives no polarisation.", "Those oversensitive figures came out as follows: the longitudinal k² 1.0%.", "The lowest vibration at Γ, at 21 cm⁻¹, is too near zero to tell whether the crystal would distort.", "For comparison, the crystal was relaxed again and calculated wholly in PBEsol, with a U of 3.5 eV on Fe. Its volume there is 1.2% smaller. Its gap on the k-mesh is then 2.79 eV. That gives a largest longitudinal e of 0.30 C/m² and d of 5.3 pC/N. That relaxation, and any run in PBEsol with phonons or Berry phases, count in this record's times, but not in its values.", "The remaining notes are on the crystal's structure and ground state.", "In its magnetic order, a distortion shifts atoms by up to 0.01 Å, which is averaged out in the structure that is given."]}, "run_times": {"this_property": ["r²SCAN+U finite-difference Γ-point phonons with their ground state (24 atoms, 24 k-points, spin-polarised): 11 min on 16 vCPUs (Intel Xeon).", "r²SCAN+U single point with Berry-phase polarisation, 46 runs (24 atoms, 75 k-points, spin-polarised): 9 to 72 s each on 16 vCPUs, summing to 32 min.", "HSE06 single point (24 atoms, 9 k-points, spin-polarised): 22 s on 16 vCPUs (AMD EPYC).", "HSE06 DFPT permittivity and Born charges with their ground state (24 atoms, 9 k-points, further k-points of its own for the field's response, spin-polarised): 3.5 min on 32 vCPUs (Intel Xeon).", "PBEsol+U single point (24 atoms, 24 k-points, spin-polarised): 25 s on 4 vCPUs (Intel Xeon).", "PBEsol+U single point (24 atoms, 120 k-points, spin-polarised): 13 s on 16 vCPUs (AMD EPYC).", "PBEsol+U relaxation (24 atoms, 24 k-points, spin-polarised, 5 steps): 21 s on 16 vCPUs (Intel Xeon).", "PBEsol+U single point with band energies, 2 runs (24 atoms, 120 k-points, spin-polarised): 29 s (bands at 19 k-points) and 62 s (bands at 44 k-points) on 16 vCPUs.", "PBEsol+U DFPT Γ-point phonons, permittivity and Born charges with their ground state (24 atoms, 48 k-points, further k-points of its own for the field's response, spin-polarised): 2.9 min on 16 vCPUs (AMD EPYC).", "PBEsol+U single point with Berry-phase polarisation, 9 runs (24 atoms, 75 k-points, spin-polarised): 11 to 70 s each on 16 vCPUs, summing to 5.6 min.", "Together these used 16 vCPU-hours."]}}